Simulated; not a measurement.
{"formula": "HgSn2Bi2", "space_group": "P4/mbm", "property": "relaxed structure and formation energy", "method": {"name": "r²SCAN+rVV10", "program": "dft"}, "notes": ["A learned potential took the relaxation's first steps, and DFT finished it. No distortion of lower symmetry was looked for, except any that an order of spins or orbitals brings, so the crystal may be unstable against one.", "The values with spin–orbit coupling rest on a further run, with no atom moved. All the others leave it out.", "The hull is built from a list of measured and predicted phases of these elements, in the same method. Most of those were relaxed by a learned potential and then loosely by DFT, which in a few left the potential's cell as it was.", "Without spin–orbit coupling, which lowers free atoms of Tl, Pb, Bi and Po, the cohesive energy is too high.", "The states at the Fermi level are averaged over about 0.1 eV.", "Our list of phases has no other structure of this formula, so none was compared."], "values": {"formation_energy_eV_per_atom": 0.153, "energy_above_hull_meV_per_atom": 153, "cohesive_energy_eV_per_atom": 2.4, "band_gap_eV": 0.0, "states_at_fermi_level_per_eV_per_atom": 0.44, "unenhanced_sommerfeld_coefficient_mJ_per_K2_per_mol_of_atoms": 1.04, "density_g_per_cm3": 9.52, "volume_Å3_per_atom": 29.85, "magnetic_order": "none", "formation_energy_with_spin_orbit_eV_per_atom": 0.159, "band_gap_with_spin_orbit_eV": 0.0, "states_at_fermi_level_with_spin_orbit_per_eV_per_atom": 0.4, "dimensions_of_bonding": 3, "is_polar": false, "nearest_neighbours_Å": {"Sn–Bi": 3.2, "Hg–Sn": 3.35}, "neighbours": {"Hg": "4 Sn at 3.35 Å [square]", "Sn": "6 Bi (4 at 3.20 and 2 at 3.25 Å), 2 Hg at 3.35 Å and 1 Sn at 3.54 Å", "Bi": "6 Sn (4 at 3.20 and 2 at 3.25 Å) and 1 Bi at 3.62 Å"}, "shortest_distances_of_other_pairs_Å": {"Hg–Bi": 3.87, "Hg–Hg": 3.93}, "lowest_mixture_of_other_formulas": [{"formula": "Bi", "share_of_atoms": 0.4}, {"formula": "Sn", "share_of_atoms": 0.4}, {"formula": "Hg", "share_of_atoms": 0.2}], "energy_above_that_mixture_meV_per_atom": 153}, "structure": {"cell": {"a": 8.715, "c": 3.931}, "sites": [["Hg", "2a", 0, 0, 0], ["Sn", "4g", 0.1436, 0.6436, 0], ["Bi", "4h", 0.3533, 0.8533, 0.5]], "relaxed_in": "r²SCAN+rVV10", "before_relaxation": {"source": "a calculated one from the Alexandria database", "space_group": "P4/mbm", "cell": {"a": 8.811, "c": 4.008}, "sites": [["Hg", "2a", 0, 0, 0], ["Sn", "4g", 0.1438, 0.6438, 0], ["Bi", "4h", 0.3542, 0.8542, 0.5]]}}, "notes_on_the_results": {"notes": ["The formation energy is relative to solid Hg, grey Sn and rhombohedral Bi.", "No moments survive from a start with parallel spins."], "on_the_method": {"known_error": "On compounds with a large volume per atom in our tests, it missed measured formation enthalpies by 0.06 eV per atom and volumes by 1.7% on average. Its competing phases and elements may have used any of our builds. Put on one zero, their energies agreed within 0.13 meV per atom in nine of ten, but about one magnetic run in fifty ended in another state."}}, "run_times": {"relaxation_and_ground_state": ["The learned potential PET-MAD, first guess at the structure, which DFT may not use (10 atoms): 10 s on 4 vCPUs (Intel Xeon).", "r²SCAN+rVV10 single point, 3 runs (10 atoms): from 10 s (108 k-points, light settings) to 16 s (32 k-points, spin-polarised) on 4 vCPUs (AMD EPYC), summing to 41 s.", "r²SCAN+rVV10 relaxation, 2 runs (10 atoms): 9 s (288 k-points, 3 steps) and 13 s (126 k-points, 7 steps) on 16 vCPUs (AMD EPYC).", "r²SCAN+rVV10 single point with band energies (10 atoms, 160 k-points, bands at 103 k-points): 11 s on 16 vCPUs (AMD EPYC).", "r²SCAN+rVV10 single point with density of states (10 atoms, 64 k-points, 512-point k-mesh for the density of states): 11 s on 16 vCPUs (AMD EPYC).", "r²SCAN+rVV10+SOC single point with density of states (10 atoms, 64 k-points, 512-point k-mesh for the density of states): 14 s on 16 vCPUs (AMD EPYC).", "Together these used 19 vCPU-minutes."]}}